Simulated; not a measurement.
{"formula": "NaCd2AlSe4", "space_group": "I-42m", "property": "band gap", "method": {"name": "HSE06, without phonons or spin–orbit coupling, but for the values that name the coupling", "program": "dft", "known_error": "In our tests on 150 semiconductors to which it gave 1 to 4 eV, HSE06 missed the measured gap by 0.3 eV on average, and was up to about 1 eV too narrow in ionic ones."}, "notes": ["In our tests on 16 gaps under 4 eV, HSE06 with the coupling was 0.2 eV narrower than measured on average, and it can be 1 eV narrower in an ionic crystal."], "structure": {"cell": {"a": 6.333, "c": 10.834}, "sites": [["Na", "2a", 0, 0, 0], ["Cd", "4d", 0, 0.5, 0.25], ["Al", "2b", 0, 0, 0.5], ["Se", "8i", 0.2228, 0.2228, 0.3801]], "relaxed_in": "r²SCAN+rVV10", "starting_structure": "a calculated one from the Alexandria database"}, "values": {"band_gap_eV": 2.36, "gap_type": "direct", "valence_top_at": "Γ", "conduction_bottom_at": "Γ", "least_direct_gap_eV": 2.36, "band_gap_with_spin_orbit_eV": 2.29}, "ground_state": {"method": "r²SCAN+rVV10", "program": "dft", "energy_above_hull_meV_per_atom": 14, "band_gap_eV": 1.87, "magnetic_order": "none"}, "notes_on_the_results": {"notes": ["The gap with spin–orbit coupling is HSE06's, less the 0.07 eV that the coupling takes from the gap in r²SCAN on this structure."]}, "run_times": {"this_property": ["HSE06 single point with band energies (8 atoms, 75 k-points, bands at 4 k-points): 22 s on 16 vCPUs (AMD EPYC).", "r²SCAN single point, 2 runs (8 atoms): 10 s (75 k-points) and 16 s (200 k-points) on 4 vCPUs (Intel Xeon).", "r²SCAN single point with band energies, 2 runs (8 atoms, 75 k-points): 11 s (bands at 14 k-points) and 24 s (bands at 49 k-points) on 4 vCPUs (Intel Xeon).", "r²SCAN+SOC single point with band energies (8 atoms, 75 k-points, with a search for the band edges over many further k-points): 31 s on 16 vCPUs (Intel Xeon).", "Together these used 18 vCPU-minutes.", "Of these, the runs added for a study of the band edges with spin–orbit coupling (methods run: r²SCAN, r²SCAN+SOC) used 12 vCPU-minutes.", "A calculation may also rest on runs that weren't added for it."]}}